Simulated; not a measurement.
{"formula": "Mg6GaO8", "space_group": "Fm-3m", "property": "vacancy", "of": {"defect": "O vacancy", "site": ["O", "24e", 0.2342, 0, 0], "charge": 0}, "method": {"name": "r²SCAN supercell, relaxed in a fixed cell", "program": "dft", "known_error": "In 25 pure metals the vacancy's energy was 0.3 eV from the measured one on average and up to 1.1 eV off, and O's in twelve oxides 0.8 eV and up to 1.9; no alloy or metallic compound was checked, and of magnetic compounds only two oxides, whose O vacancies were 0.3 and 0.9 eV too high."}, "notes": ["It is in a ferromagnetic supercell of 90 atoms that repeats every 10.3 Å.", "An element's sites are numbered in the order in which the structure lists them.", "The remaining notes are on the crystal's structure and ground state.", "r²SCAN can give a metal moments that are too large, or that the real one lacks, and can choose the wrong order."], "caution": "Some of these results are doubtful; see the notes after them.", "values": {"formation_energy_with_its_atom_put_in_its_element_eV": 0.47, "the_same_with_no_atom_moved_eV": 2.55, "element_as": "O₂ molecules", "change_of_net_moment_muB": -2.0}, "structure": {"cell": {"a": 8.4}, "sites": [["Mg", "24d", 0, 0.25, 0.25], ["Ga", "4a", 0, 0, 0], ["O", "8c", 0.25, 0.25, 0.25], ["O", "24e", 0.2342, 0, 0]], "relaxed_in": "r²SCAN", "starting_structure": "a calculated one from the Alexandria database"}, "ground_state": {"method": "r²SCAN", "program": "dft", "energy_above_hull_meV_per_atom": 106, "magnetic_order": "ferromagnetic", "kind_of_order_is_decided_in_this_method": false}, "notes_on_the_results": {"notes": ["Of the sites that DFT relaxed, the cheapest is O2.", "Relaxing moves the nearest atoms: 1 Ga by 0.18 Å outwards; 4 Mg by 0.22 Å outwards.", "A learned potential (PET-OMat) gave DFT its first guess, and found no other low minimum by pushing the atoms around this vacancy. A further site was relaxed only with that potential, which puts O1 higher, though it can misrank them.", "The crystal lies above a mixture that has elemental O, so O's chemical potential in it may be above the element's, which would raise the energy by as much.", "The remaining notes are on the crystal's structure and ground state.", "The ground state's Fermi level lies about 0.3 eV below a gap of about 5.1 eV, with 1 hole between them for every 15 atoms. The crystal's carriers and moments are those of holes in its anions' p bands. A functional without exact exchange spreads such holes too far, and so can a hybrid on the same symmetric structure. A real crystal would probably trap them, on single anions or in bonds between two, and not be a magnetic metal."]}, "run_times": {"this_property": ["The learned potential PET-OMat, relaxations of a supercell with a vacancy (89 atoms, 2 defect positions): 25 s on 16 vCPUs (AMD EPYC).", "r²SCAN relaxation in a fixed cell, 2 runs (3×3×3 k-mesh, spin-polarised, 4 steps): 87 s (89 atoms) and 1.8 min (90 atoms) on 16 vCPUs (AMD EPYC).", "r²SCAN single point, 3 runs (spin-polarised): from 33 s (15 atoms, 1,152 k-points) to 5.4 min (89 atoms, 192 k-points) on 16 vCPUs (AMD EPYC), summing to 7.0 min.", "r²SCAN single point (15 atoms, 162 k-points, spin-polarised): 40 s on 4 vCPUs (Intel Xeon).", "Together these used 2.9 vCPU-hours.", "Its runs, timed or not, include those on the perfect crystal, but not any shared ones behind its element's energy."]}}